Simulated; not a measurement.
{"step": "Si(CH3)2(OCH(CH2N(CH3)2)(CH3))* → dmap* + Si(CH3)2*", "abbreviations": {"dmap": "1-dimethylamino-2-propoxide, C5H12NO"}, "face": "Cu(111)", "about": "Part of a network of reactions for the thermal atomic layer deposition of Cu on itself. The slab was cut from the crystal at rev-vdW-DF2's lattice (a = 3.608 Å), and is 6.2 Å thick, with its lowest 50% of atoms held. In rev-vdW-DF2's tests of this slab with Cl, CO and an adatom, a finer k-mesh than the energies' moved an energy of adsorption by up to 0.02 eV (1.4%), a wider cell (where the site was the same) by 0.03 eV (2.2%), and more held layers by 0.04 eV (3.0%), where the percentages are of those energies' mean size.", "method": "Plane-wave PAW DFT in our DFT code. rev-vdW-DF2 made the structures and vibrations, from starts that learned potentials proposed, and r²SCAN+rVV10, optB88-vdW and RPBE are single points on those structures. optB88-vdW is close kin to rev-vdW-DF2, so their agreement shows little, and RPBE has no dispersion, so it binds large fragments too weakly. A star marks what is adsorbed. Each fragment is alone in its cell on a clean face, where a film that grows is crowded and rough. Energies are electronic, with no zero-point energy unless they say so. The slab is Cu100, with its lowest 50 atoms held, in a cell of 1.41 nm² by 25 Å, with a dipole correction. Its k-mesh is 2×2 shifted for structures and 3×3 shifted for energies, which are extrapolated from a Gaussian smearing of 0.2 eV. Each energy had a search for lower electronic states. rev-vdW-DF2's also tested for a magnet, and the other methods have spin only where it found one. Wavenumbers are with the slab held still, so by the reduced mass the stretch of a bond to one of its atoms is too low, by up to about half where that atom is much the lighter. Reactants and products are each at their lowest found, and apart, from runs that aren't among those timed here. Atoms count as bonded within 1.22 times the sum of their covalent radii plus 0.1 Å, and hollows of different stacking aren't told apart.", "search": "The learned potential PET-MAD began 18 scans and 40 guesses with the bonds half made, and refined the lowest, which it also tried at 24 other places. Another learned potential climbed from 32 copies of the lowest tops. DFT tried 3 of the lowest paths, and a lower one may exist. Moves between sites and conformers are taken to be faster than the step. One calculator jumped between all these structures, which is the likely cause of any warning on its trajectory's energy.", "known_errors": ["Against 15 barriers of small molecules on Ru, Rh, Ir and NiAl, derived from measurements (three are those of functionals that match molecular beams, one of them RPBE), the mean absolute error was 0.41 eV (46% of the mean size) in rev-vdW-DF2, 0.50 (55%) in r²SCAN+rVV10, 0.35 (39%) in optB88-vdW and 0.16 (18%) in RPBE. On average rev-vdW-DF2 put the 7 from the gas 0.56 eV (77%) too low, the 5 splittings on the surface 0.29 eV (31%) too low and the 3 recombinations 0.28 eV (22%) too high. In rev-vdW-DF2, 29 differences between them of over 0.2 eV (0.87 on average) were 58% off, and 86% had the right sign. So rev-vdW-DF2 missed our pass mark (0.2 eV and 25%, with differences under 50% off and 85% right in sign). RPBE met it. Trends between faces are barely tested. No measured case had a halogen, a precursor or a large ligand, or was on Mo or a silicide.", "A random 162 steps were searched again on PET-MAD alone, about three times as hard and from another seed. In rev-vdW-DF2 its top was over 0.1 eV lower (about 14% of a typical barrier) in 24, and that much higher in 11. Only 10 of the lower ones were converged saddles that lead to the products, and those were at most 0.5 eV lower.", "As a test of the program alone, VASP made r²SCAN+rVV10 single points on the same structures for 1099 steps of smaller fragments without spin. Its barriers differed from our DFT code's by a mean 0.004 eV (0.6% of their mean size), and by at most 0.03."], "outcome": "The top is a saddle that was converged on DFT's forces, with a negative curvature along its mode. DFT relaxations from its two sides gave the structures before and after it. Those could stop at 0.05 eV/Å, so either may be a shelf and no true minimum.", "top_above_the_reactants_eV": {"rev-vdW-DF2": 1.14, "r²SCAN+rVV10": 1.13, "optB88-vdW": 1.18, "RPBE": 1.25, "range": "0.12 eV, 10% of their mean size (0.05 eV without RPBE)"}, "reaction_energy_eV": {"rev-vdW-DF2": 0.76, "r²SCAN+rVV10": 0.63, "optB88-vdW": 0.83, "RPBE": 0.72, "range": "0.20 eV, 27% of their mean size (0.20 eV without RPBE)", "signs": "agree"}, "rates": {"about": "By transition-state theory, at kT/h over the highest in free energy of the top and the two sides, with no tunnelling, diffusion or count of equivalent paths. Where two fragments meet, a constant is per site, and is to be multiplied by both coverages. The adsorbate's atoms vibrate harmonically on a rigid slab, with imaginary modes and those under 50 cm⁻¹ raised to that, which understates the entropy of what is loosely bound.", "°C": [200, 300, 400], "forward": {"rev-vdW-DF2_zero_point_change_to_the_top_eV": -0.06, "rev-vdW-DF2_prefactor_over_the_top_at_300_°C_per_s": "1.3e+13", "log10_rate_constant_per_s": {"rev-vdW-DF2": [1.6, 3.6, 5.1], "r²SCAN+rVV10": [1.7, 3.7, 5.2], "optB88-vdW": [1.1, 3.2, 4.8], "RPBE": [0.4, 2.6, 4.2], "range": [1.3, 1.1, 1.0], "range_without_RPBE": [0.6, 0.5, 0.4]}}, "backward": {"rev-vdW-DF2_zero_point_change_to_the_top_eV": -0.01, "rev-vdW-DF2_prefactor_over_the_top_at_300_°C_per_s": "9.8e+11", "log10_rate_constant_per_s": {"rev-vdW-DF2": [8.1, 8.8, 9.3], "r²SCAN+rVV10": [6.8, 7.7, 8.3], "optB88-vdW": [8.3, 9.0, 9.4], "RPBE": [6.5, 7.4, 8.1], "range": [1.8, 1.6, 1.3], "range_without_RPBE": [1.5, 1.3, 1.1]}}}, "in_rev-vdW-DF2": {"apart": {"Si(CH3)2(OCH(CH2N(CH3)2)(CH3))*": "N to 1 Cu; O to 1 Cu; Si to 2 Cu", "dmap*": "O to 3 Cu; N to 1 Cu", "Si(CH3)2*": "Si to 3 Cu"}, "along_the_path": {"before": {"eV_against_the_top_on_the_structures_mesh": -1.13, "parting_O19–Si20_Å": 1.73, "bonded": "N to 1 Cu; O to 1 Cu; Si to 2 Cu"}, "top": {"eV_against_the_top_on_the_structures_mesh": 0.0, "parting_O19–Si20_Å": 2.71, "bonded": "N to 1 Cu; O to 1 Cu; Si to 3 Cu"}, "after": {"eV_against_the_top_on_the_structures_mesh": -0.44, "parting_O19–Si20_Å": 4.47, "bonded": "N to 1 Cu; O to 3 Cu; Si to 3 Cu"}}, "at_the_top": {"bonds_to_the_slab_Å": {"N10–Cu(s)": [2.26], "O19–Cu(s)": [2.06], "Si20–Cu(s)": [2.39, 2.44, 2.44]}, "own_bonds_Å": {"C1–C5": 1.53, "C5–C7": 1.53, "C7–N10": 1.48, "N10–C11": 1.48, "N10–C15": 1.48, "C5–O19": 1.43, "Si20–C21": 1.9, "Si20–C25": 1.9}, "bader_charge_e": -0.23, "bader_charges_e": {"C1": 0.01, "C5": 0.51, "C7": 0.29, "N10": -0.93, "C11": 0.29, "C15": 0.29, "O19": -1.06, "Si20": 1.6, "C21": -0.7, "C25": -0.69}, "work_function_eV": {"clean": 5.04, "with_it": 3.89}, "d_band_centre_of_the_bonded_atoms_when_clean_eV": -2.45, "largest_move_of_a_slab_atom_Å": 0.23, "wavenumbers_cm-1": "98i 56 57 67 73 99 120 126 135 148 160 169 188 189 197 212 233 251 292 298 320 337 362 437 455 496 543 626 632 682 714 728 810 830 843 894 910 992 1008 1030 1066 1077 1109 1148 1165 1205 1216 1223 1264 1283 1316 1344 1356 1376 1380 1385 1390 1400 1403 1415 1419 1425 1429 1439 1439 1446 2845 2866 2870 2875 2912 2915 2920 2921 2961 2983 2985 2987 2991 2998 3020 3027 3036 3042", "structure_Å": "C1 0.00 0.00 3.34; H2 0.83 0.24 2.66; H3 -0.18 -1.08 3.29; H4 0.31 0.25 4.37; C5 -1.25 0.78 2.94; H6 -2.05 0.56 3.68; C7 -0.93 2.27 3.02; H8 -0.76 2.51 4.09; H9 0.01 2.48 2.47; N10 -1.96 3.20 2.48; C11 -3.29 2.89 3.03; H12 -3.63 1.90 2.68; H13 -3.27 2.90 4.14; H14 -4.01 3.64 2.68; C15 -1.59 4.56 2.90; H16 -2.31 5.29 2.50; H17 -1.58 4.63 4.01; H18 -0.58 4.81 2.53; O19 -1.73 0.36 1.66; Si20 -3.14 -1.94 1.93; C21 -2.14 -2.96 3.18; H22 -1.21 -3.37 2.77; H23 -1.93 -2.37 4.09; H24 -2.78 -3.81 3.48; C25 -4.36 -1.03 3.07; H26 -4.95 -0.25 2.57; H27 -3.83 -0.61 3.94; H28 -5.06 -1.80 3.45; Cu(s) -1.90 3.16 0.22; Cu(s) -0.57 0.90 0.04; Cu(s) -4.45 -1.32 -0.03; Cu(s) -3.19 -3.51 0.06; Cu(s) -1.86 -1.37 -0.01"}}, "notes": ["Whatever has over nine atoms other than H is in a wider cell than the rest. Each energy is taken against its own cell's clean slab."], "run_times": ["a search for a fragment's poses with the learned potential PET-MAD (128 atoms): 1,869 s on 16 vCPUs (Intel Xeon).", "a search for a step's saddles with the learned potential PET-MAD (128 atoms): 1,023 s on 16 vCPUs (AMD EPYC).", "rev-vdW-DF2 search for a saddle and its ends in our DFT code, with the learned potential PET-MAD choosing the steps (128 atoms): 3,079 s on 16 vCPUs (AMD EPYC).", "rev-vdW-DF2 relaxation of a slab in our DFT code (100 atoms): 52 s on 16 vCPUs (AMD EPYC).", "rev-vdW-DF2 single point on a slab in our DFT code, with a search for lower electronic states, 3 runs (100 to 128 atoms): 39 to 2,093 s each on 16 vCPUs (AMD EPYC, Intel Xeon).", "r²SCAN+rVV10 single point on a slab in our DFT code, with a search for lower electronic states, 2 runs (100 to 128 atoms): 264 to 694 s each on 16 vCPUs (AMD EPYC, Intel Xeon).", "optB88-vdW single point on a slab in our DFT code, with a search for lower electronic states, 2 runs (100 to 128 atoms): 194 to 337 s each on 16 vCPUs (Intel Xeon).", "RPBE single point on a slab in our DFT code, with a search for lower electronic states, 2 runs (100 to 128 atoms): 118 to 131 s each on 16 vCPUs (Intel Xeon).", "searches for saddles and their ends with a learned potential, and not DFT (128 atoms): 29 s on one shared H100.", "rev-vdW-DF2 force constants of an adsorbate by finite differences in our DFT code, 5 runs (128 atoms): 1,376 to 2,628 s each on 16 vCPUs (AMD EPYC, Intel Xeon)."]}